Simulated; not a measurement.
{"material": "amorphous Zn₀.₉Y₀.₁O₁.₀₅ on InAlAs₂", "family": "amorphous insulators on silicon, germanium and other cubic channels", "design": {"channel": "InAlAs2", "host": "Zn", "guest": "Y", "share": 0.1, "nitrogen": 0}, "what": "one periodic stack of amorphous Zn₀.₉Y₀.₁O₁.₀₅ and InAlAs₂(001), with two interfaces", "formula": "Al24In24Y10Zn85As40O112", "method": "A stack is periodic, with two abrupt interfaces on InAlAs₂(001), and has no native oxide, interlayer, hydrogen or fixed charge. Both of the channel's faces end in Al and In. The insulator has just enough extra anions to take the electrons of the faces' cut bonds. The channel is an unstrained, ordered cell of eight atoms, and not a random alloy. The insulator was melted and quenched between the faces by the learned potential PET-MAD, with every mass set to 25 u, under restraints that keep the channel whole, its back bonds free of anions, the anions apart and the film unpolarised. Then r²SCAN relaxed it for up to about eight steps at one k-point, with the channel's inner planes held, and lined up the two sides by the potentials at their atoms. The insulator's edges are medians over 6 cells of the glass alone, which PET-MAD quenched and r²SCAN relaxed. They are from PBE0 with 1/ε∞ of exact exchange, in one snapshot of PET-MAD's zero-point and 300 K vibrations. The channel's edges are HSE06's at r²SCAN's lattice, with the valence edge raised as spin–orbit coupling raises r²SCAN's. The code is our DFT code, but for the channel's lattice and spin–orbit shift and the glass's ε∞, which are VASP's.", "check_against_measurements": {"summary": "This method failed its check, against internal photoemission from one group on 12 channels and photoemission from seven groups on silicon. Between channels, a change in the insulator's conduction edge over the channel's valence edge was 0.68 eV off (root mean square), where 0.5 was allowed and predicting no change gives 0.70. A change of insulator was 0.69 eV off for electrons, against 0.64, and 0.87 for holes, against 0.92. Without silica, both were about twice as far off as predicting no change. Against internal photoemission, the conduction edges of insulators other than silica lay 0.5 eV too low on silicon, on average, and 0.5 eV too high on germanium. Barriers for holes were 0.7 eV too high on average, and Al₂O₃'s and HfO₂'s on silicon 0.9 to 2.3 eV too high. Nine of the alloy channels weren't compared, SiGe among them. The channel's gap, which the barrier for electrons subtracts, is unchecked, as are the density, the permittivity and the bonds.", "properties": {}}, "caveats": ["The potential feels no long-range field, and it sets where the ions near the interface end up, and so the interface's dipole. Melting eight pairs again in r²SCAN moved their mean barriers by up to 0.7 eV, and the standard errors leave that out.", "A stack has a gap if r²SCAN gives it over 0.3 eV at its one k-point. The others are averaged in, and the mean is unsound if they are the majority.", "By our own rule, a cell is partly crystallised if its cations' strongest Bragg peak is over half a perfect crystal's. Glassy ones have 0.15 to 0.4 of it, and some lie between.", "The hybrid's gaps of these glasses can miss those of real films by about 2 eV either way. Silica's is 9.9 eV against a measured 8.9 (Afanas'ev and Stesmans, 2000)."], "this_stack": {"electron_barrier_ev": -0.568, "hole_barrier_ev": 2.42, "r2scan_gap_at_one_k_point_ev": 0.946}, "mean_of_all_stacks": {"electron_barrier_ev": -0.605, "hole_barrier_ev": 2.457, "percent_with_a_gap": 90.0}, "partly_crystallised": false, "strongest_bragg_peak_of_the_cations": 0.186, "mean_atom_of_the_channel_faces": {"bonds_to_insulator_anions": 2.125, "bonds_to_insulator_cations": 0.25, "bonds_along_the_face": 0.0, "share_with_under_four_bonds": 0.062}, "largest_force_left_ev_angstrom": 0.121, "quench_ps": 15.0, "structure_from_learned_potential": {"lattice_angstrom": [[11.771, 0.0, 0.0], [0.0, 11.771, 0.0], [0.0, 0.0, 36.811]], "sites_fractional": [["Al", 0.0233, 0.0324, 0.4012], ["In", 0.2378, 0.244, 0.394], ["Al", 0.0414, 0.5269, 0.3984], ["In", 0.2276, 0.7632, 0.4061], ["Al", 0.5353, 0.0418, 0.4265], ["In", 0.74, 0.2526, 0.3966], ["Al", 0.5139, 0.5528, 0.3989], ["In", 0.7479, 0.7423, 0.3895], ["As", 0.1115, 0.3779, 0.3568], ["As", 0.3985, 0.119, 0.3658], ["As", 0.1084, 0.8849, 0.361], ["As", 0.3821, 0.6545, 0.3592], ["As", 0.5993, 0.3829, 0.3619], ["As", 0.8929, 0.1382, 0.36], ["As", 0.6062, 0.8894, 0.365], ["As", 0.9023, 0.6237, 0.3572], ["Al", 0.0008, 0.2531, 0.3177], ["In", 0.2577, 0.0038, 0.3221], ["Al", 0.0043, 0.755, 0.3186], ["In", 0.2588, 0.5092, 0.321], ["Al", 0.4974, 0.2476, 0.3213], ["In", 0.7509, 0.0013, 0.3226], ["Al", 0.5072, 0.7616, 0.3202], ["In", 0.7497, 0.4978, 0.3214], ["As", 0.1142, 0.125, 0.2798], ["As", 0.3858, 0.375, 0.2798], ["As", 0.1142, 0.625, 0.2798], ["As", 0.3858, 0.875, 0.2798], ["As", 0.6142, 0.125, 0.2798], ["As", 0.8858, 0.375, 0.2798], ["As", 0.6142, 0.625, 0.2798], ["As", 0.8858, 0.875, 0.2798], ["Al", 0.0, 0.0, 0.2398], ["In", 0.25, 0.25, 0.2398], ["Al", 0.0, 0.5, 0.2398], ["In", 0.25, 0.75, 0.2398], ["Al", 0.5, 0.0, 0.2398], ["In", 0.75, 0.25, 0.2398], ["Al", 0.5, 0.5, 0.2398], ["In", 0.75, 0.75, 0.2398], ["As", 0.1142, 0.375, 0.1999], ["As", 0.3858, 0.125, 0.1999], ["As", 0.1142, 0.875, 0.1999], ["As", 0.3858, 0.625, 0.1999], ["As", 0.6142, 0.375, 0.1999], ["As", 0.8858, 0.125, 0.1999], ["As", 0.6142, 0.875, 0.1999], ["As", 0.8858, 0.625, 0.1999], ["Al", 0.0, 0.25, 0.1599], ["In", 0.25, 0.0, 0.1599], ["Al", 0.0, 0.75, 0.1599], ["In", 0.25, 0.5, 0.1599], ["Al", 0.5, 0.25, 0.1599], ["In", 0.75, 0.0, 0.1599], ["Al", 0.5, 0.75, 0.1599], ["In", 0.75, 0.5, 0.1599], ["As", 0.1142, 0.125, 0.1199], ["As", 0.3858, 0.375, 0.1199], ["As", 0.1142, 0.625, 0.1199], ["As", 0.3858, 0.875, 0.1199], ["As", 0.6142, 0.125, 0.1199], ["As", 0.8858, 0.375, 0.1199], ["As", 0.6142, 0.625, 0.1199], ["As", 0.8858, 0.875, 0.1199], ["Al", 0.0014, 0.9986, 0.0806], ["In", 0.2489, 0.2498, 0.078], ["Al", 0.0041, 0.4965, 0.0786], ["In", 0.2514, 0.7473, 0.0794], ["Al", 0.4983, 0.9999, 0.0801], ["In", 0.7533, 0.2497, 0.079], ["Al", 0.5047, 0.4966, 0.0797], ["In", 0.7518, 0.7483, 0.0785], ["As", 0.1094, 0.3707, 0.0355], ["As", 0.3878, 0.1207, 0.0389], ["As", 0.1098, 0.8701, 0.0399], ["As", 0.3862, 0.619, 0.0407], ["As", 0.6213, 0.3741, 0.0386], ["As", 0.8974, 0.1275, 0.0401], ["As", 0.6095, 0.8765, 0.0398], ["As", 0.8977, 0.6263, 0.0386], ["Al", 0.017, 0.2263, 0.9926], ["In", 0.2292, 0.0114, 0.0032], ["Al", 0.9824, 0.7708, 0.9962], ["In", 0.2752, 0.4718, 0.0011], ["Al", 0.4963, 0.2552, 0.9983], ["In", 0.7668, 0.9898, 0.0059], ["Al", 0.5166, 0.7274, 0.0017], ["In", 0.7467, 0.5186, 0.0009], ["O", 0.0496, 0.7852, 0.6994], ["O", 0.089, 0.3744, 0.6112], ["Zn", 0.2214, 0.241, 0.8721], ["Zn", 0.1646, 0.2842, 0.7873], ["O", 0.2968, 0.191, 0.7855], ["Zn", 0.662, 0.0906, 0.7799], ["O", 0.5427, 0.9623, 0.9026], ["O", 0.1208, 0.7726, 0.457], ["O", 0.1418, 0.1057, 0.422], ["Zn", 0.9199, 0.378, 0.4652], ["Zn", 0.432, 0.1107, 0.5926], ["O", 0.0472, 0.2924, 0.4898], ["O", 0.6615, 0.1645, 0.5074], ["Zn", 0.1958, 0.3611, 0.4926], ["O", 0.2039, 0.0285, 0.4919], ["Zn", 0.9177, 0.8461, 0.8521], ["Zn", 0.2584, 0.6251, 0.7732], ["Zn", 0.02, 0.9717, 0.6402], ["Zn", 0.8271, 0.2347, 0.8495], ["Zn", 0.0785, 0.6078, 0.4726], ["Zn", 0.5596, 0.9607, 0.7265], ["Zn", 0.8957, 0.0489, 0.7752], ["O", 0.8015, 0.6651, 0.7913], ["O", 0.6627, 0.1065, 0.72], ["Zn", 0.799, 0.075, 0.6921], ["O", 0.9307, 0.0973, 0.5059], ["Zn", 0.8697, 0.1289, 0.6114], ["Zn", 0.7588, 0.8302, 0.7843], ["Zn", 0.1989, 0.9554, 0.8518], ["O", 0.5434, 0.5874, 0.6948], ["O", 0.7497, 0.7662, 0.915], ["O", 0.288, 0.6713, 0.7211], ["O", 0.468, 0.7673, 0.9592], ["O", 0.5442, 0.8286, 0.6933], ["Y", 0.6253, 0.2898, 0.7272], ["Y", 0.6064, 0.6483, 0.9277], ["O", 0.336, 0.8668, 0.4413], ["O", 0.307, 0.2463, 0.9139], ["O", 0.2757, 0.3394, 0.4408], ["O", 0.4698, 0.0595, 0.6456], ["O", 0.8552, 0.7133, 0.6396], ["O", 0.6076, 0.3637, 0.5589], ["O", 0.9245, 0.2711, 0.9587], ["Y", 0.781, 0.0771, 0.4686], ["O", 0.6183, 0.3312, 0.6665], ["Zn", 0.4129, 0.8735, 0.5532], ["O", 0.8789, 0.3723, 0.8271], ["O", 0.6498, 0.8466, 0.6233], ["O", 0.5703, 0.9489, 0.4648], ["Zn", 0.7222, 0.6054, 0.4554], ["O", 0.928, 0.3448, 0.6784], ["Y", 0.6697, 0.6956, 0.6687], ["O", 0.7673, 0.1704, 0.6496], ["O", 0.5328, 0.3829, 0.4807], ["O", 0.5764, 0.6087, 0.6133], ["O", 0.2218, 0.8194, 0.8843], ["Zn", 0.4343, 0.277, 0.809], ["Zn", 0.2878, 0.0192, 0.7708], ["O", 0.228, 0.1787, 0.6758], ["Zn", 0.7886, 0.5489, 0.7514], ["O", 0.3028, 0.888, 0.6724], ["O", 0.5078, 0.4777, 0.9124], ["Zn", 0.2189, 0.1202, 0.9329], ["O", 0.2128, 0.5293, 0.4916], ["O", 0.29, 0.5539, 0.584], ["Zn", 0.5222, 0.0733, 0.5035], ["O", 0.9896, 0.5006, 0.4413], ["Zn", 0.2882, 0.0317, 0.4455], ["Zn", 0.5895, 0.0684, 0.936], ["Zn", 0.385, 0.3808, 0.9319], ["O", 0.8135, 0.7375, 0.4422], ["Zn", 0.6353, 0.7334, 0.5805], ["Zn", 0.3036, 0.6109, 0.5285], ["O", 0.1704, 0.5919, 0.4103], ["O", 0.6512, 0.5637, 0.8676], ["Zn", 0.0292, 0.7379, 0.5521], ["O", 0.0315, 0.2933, 0.7576], ["O", 0.7488, 0.6249, 0.5622], ["Zn", 0.3381, 0.0493, 0.6806], ["O", 0.0403, 0.7239, 0.9545], ["Zn", 0.076, 0.8687, 0.7857], ["O", 0.8724, 0.8607, 0.9845], ["Zn", 0.816, 0.8701, 0.6283], ["O", 0.1123, 0.5881, 0.6528], ["Zn", 0.2794, 0.1392, 0.5278], ["O", 0.5467, 0.2123, 0.7794], ["Zn", 0.0235, 0.7268, 0.6482], ["O", 0.865, 0.1159, 0.8814], ["Zn", 0.6567, 0.8338, 0.5013], ["O", 0.6232, 0.6361, 0.9875], ["O", 0.806, 0.1612, 0.7972], ["O", 0.3489, 0.4557, 0.6558], ["O", 0.4313, 0.1191, 0.4536], ["Zn", 0.8622, 0.6031, 0.6017], ["Zn", 0.6482, 0.4155, 0.8953], ["O", 0.44, 0.322, 0.7164], ["O", 0.2498, 0.0186, 0.5977], ["Zn", 0.0027, 0.0441, 0.877], ["O", 0.4321, 0.5574, 0.4384], ["Zn", 0.441, 0.7067, 0.7072], ["O", 0.4051, 0.0333, 0.7309], ["O", 0.6488, 0.6009, 0.4083], ["O", 0.414, 0.0428, 0.5415], ["O", 0.0055, 0.4849, 0.9024], ["Zn", 0.0392, 0.4456, 0.6623], ["Zn", 0.1635, 0.5153, 0.9113], ["O", 0.7555, 0.8273, 0.8415], ["Zn", 0.8753, 0.3155, 0.7773], ["Y", 0.0464, 0.2192, 0.6997], ["O", 0.1369, 0.3283, 0.8399], ["O", 0.6387, 0.9316, 0.7726], ["Zn", 0.2109, 0.8264, 0.7108], ["O", 0.7664, 0.3141, 0.8991], ["Zn", 0.8808, 0.3999, 0.9295], ["Zn", 0.9335, 0.3641, 0.597], ["O", 0.7827, 0.6615, 0.7132], ["Zn", 0.1378, 0.5381, 0.601], ["O", 0.2705, 0.503, 0.9462], ["Y", 0.9133, 0.6621, 0.914], ["Zn", 0.0003, 0.4103, 0.8557], ["Zn", 0.9887, 0.2219, 0.5353], ["Zn", 0.9379, 0.6882, 0.7186], ["Zn", 0.3434, 0.4126, 0.604], ["O", 0.5712, 0.1886, 0.9654], ["O", 0.805, 0.4499, 0.6144], ["O", 0.4978, 0.7366, 0.8834], ["O", 0.9698, 0.889, 0.9038], ["O", 0.2432, 0.5689, 0.8675], ["Zn", 0.2531, 0.8702, 0.6226], ["O", 0.3232, 0.9494, 0.8179], ["Zn", 0.7809, 0.3421, 0.656], ["O", 0.9722, 0.5681, 0.7538], ["O", 0.3332, 0.2897, 0.5142], ["O", 0.5858, 0.8583, 0.5492], ["O", 0.831, 0.9809, 0.5877], ["Zn", 0.3708, 0.8067, 0.8132], ["Zn", 0.4883, 0.8899, 0.6449], ["Y", 0.9415, 0.8276, 0.47], ["Zn", 0.2473, 0.4547, 0.8294], ["Y", 0.1811, 0.193, 0.6124], ["Zn", 0.6586, 0.489, 0.5852], ["O", 0.8644, 0.2406, 0.5703], ["O", 0.7781, 0.4794, 0.486], ["O", 0.0103, 0.6083, 0.5793], ["O", 0.6058, 0.1231, 0.5895], ["Zn", 0.9729, 0.6468, 0.8006], ["O", 0.5852, 0.7038, 0.4783], ["O", 0.4003, 0.8068, 0.6041], ["Zn", 0.8329, 0.5872, 0.5204], ["O", 0.6616, 0.1123, 0.421], ["O", 0.3073, 0.778, 0.526], ["Zn", 0.303, 0.3216, 0.6875], ["Zn", 0.4089, 0.1899, 0.7444], ["Zn", 0.8949, 0.9738, 0.5399], ["O", 0.7535, 0.0365, 0.9496], ["Zn", 0.5081, 0.5539, 0.4857], ["Zn", 0.6919, 0.2248, 0.5577], ["Y", 0.4495, 0.5699, 0.8577], ["Zn", 0.4752, 0.8022, 0.4566], ["O", 0.3935, 0.6593, 0.8056], ["Zn", 0.4244, 0.6429, 0.5958], ["O", 0.1284, 0.1569, 0.555], ["Zn", 0.279, 0.5069, 0.4396], ["Zn", 0.6841, 0.3319, 0.4853], ["O", 0.9395, 0.0885, 0.7245], ["Zn", 0.1195, 0.8539, 0.927], ["O", 0.3519, 0.2576, 0.5987], ["Zn", 0.8341, 0.9015, 0.9336], ["O", 0.7571, 0.3925, 0.7502], ["O", 0.0182, 0.1311, 0.6392], ["O", 0.1586, 0.4052, 0.7005], ["Zn", 0.1411, 0.9851, 0.5602], ["O", 0.0874, 0.846, 0.6179], ["O", 0.1276, 0.1404, 0.9774], ["O", 0.7983, 0.9096, 0.5011], ["O", 0.042, 0.8863, 0.5346], ["Zn", 0.152, 0.7019, 0.8528], ["O", 0.4549, 0.549, 0.535], ["Zn", 0.6455, 0.8588, 0.8789], ["O", 0.1601, 0.0865, 0.8826], ["O", 0.1638, 0.9385, 0.7476], ["O", 0.1344, 0.7161, 0.7993], ["O", 0.9619, 0.6721, 0.5061], ["Zn", 0.0669, 0.116, 0.4749], ["O", 0.9737, 0.6817, 0.8554], ["O", 0.3956, 0.3511, 0.9847], ["O", 0.4027, 0.3979, 0.8379], ["O", 0.2471, 0.9528, 0.948], ["Y", 0.3926, 0.8567, 0.9153], ["Zn", 0.4645, 0.379, 0.5342], ["Zn", 0.655, 0.9709, 0.5829], ["Zn", 0.4151, 0.2838, 0.4641], ["Zn", 0.7362, 0.6522, 0.8371], ["Zn", 0.5045, 0.4482, 0.6732], ["O", 0.8047, 0.2692, 0.4512], ["Zn", 0.8198, 0.1745, 0.9285], ["O", 0.9409, 0.9934, 0.4384], ["O", 0.7942, 0.5356, 0.9438], ["O", 0.9133, 0.8871, 0.7667], ["Zn", 0.2435, 0.5547, 0.6846], ["O", 0.8798, 0.9443, 0.6704], ["Zn", 0.9774, 0.9258, 0.7161], ["O", 0.0385, 0.945, 0.8319], ["Zn", 0.6013, 0.1665, 0.6434], ["Zn", 0.0829, 0.4548, 0.7454], ["O", 0.2117, 0.4669, 0.7791], ["Zn", 0.2185, 0.8549, 0.4907]]}, "structure_after_r2scan": {"lattice_angstrom": [[11.771, 0.0, 0.0], [0.0, 11.771, 0.0], [0.0, 0.0, 36.811]], "sites_fractional": [["Al", 0.0193, 0.028, 0.4019], ["In", 0.2321, 0.2393, 0.3947], ["Al", 0.0378, 0.5224, 0.3983], ["In", 0.2236, 0.7591, 0.4059], ["Al", 0.5284, 0.041, 0.4263], ["In", 0.7364, 0.2484, 0.3968], ["Al", 0.5126, 0.5491, 0.3989], ["In", 0.7464, 0.7398, 0.3904], ["As", 0.1107, 0.3748, 0.3568], ["As", 0.3955, 0.1191, 0.3661], ["As", 0.1057, 0.8828, 0.3611], ["As", 0.3801, 0.6536, 0.3597], ["As", 0.5982, 0.3807, 0.3621], ["As", 0.8909, 0.1364, 0.3604], ["As", 0.6045, 0.8864, 0.3655], ["As", 0.9002, 0.6234, 0.3576], ["Al", 0.999, 0.2512, 0.3178], ["In", 0.2557, 0.0023, 0.3223], ["Al", 0.0029, 0.7535, 0.3186], ["In", 0.2579, 0.5078, 0.3212], ["Al", 0.4959, 0.2466, 0.3212], ["In", 0.7491, 0.9994, 0.3228], ["Al", 0.5058, 0.7597, 0.3203], ["In", 0.7488, 0.4967, 0.3215], ["As", 0.1142, 0.125, 0.2798], ["As", 0.3858, 0.375, 0.2798], ["As", 0.1142, 0.625, 0.2798], ["As", 0.3858, 0.875, 0.2798], ["As", 0.6142, 0.125, 0.2798], ["As", 0.8858, 0.375, 0.2798], ["As", 0.6142, 0.625, 0.2798], ["As", 0.8858, 0.875, 0.2798], ["Al", 0.0, 0.0, 0.2398], ["In", 0.25, 0.25, 0.2398], ["Al", 0.0, 0.5, 0.2398], ["In", 0.25, 0.75, 0.2398], ["Al", 0.5, 0.0, 0.2398], ["In", 0.75, 0.25, 0.2398], ["Al", 0.5, 0.5, 0.2398], ["In", 0.75, 0.75, 0.2398], ["As", 0.1142, 0.375, 0.1999], ["As", 0.3858, 0.125, 0.1999], ["As", 0.1142, 0.875, 0.1999], ["As", 0.3858, 0.625, 0.1999], ["As", 0.6142, 0.375, 0.1999], ["As", 0.8858, 0.125, 0.1999], ["As", 0.6142, 0.875, 0.1999], ["As", 0.8858, 0.625, 0.1999], ["Al", 0.0, 0.25, 0.1599], ["In", 0.25, 0.0, 0.1599], ["Al", 0.0, 0.75, 0.1599], ["In", 0.25, 0.5, 0.1599], ["Al", 0.5, 0.25, 0.1599], ["In", 0.75, 0.0, 0.1599], ["Al", 0.5, 0.75, 0.1599], ["In", 0.75, 0.5, 0.1599], ["As", 0.1142, 0.125, 0.1199], ["As", 0.3858, 0.375, 0.1199], ["As", 0.1142, 0.625, 0.1199], ["As", 0.3858, 0.875, 0.1199], ["As", 0.6142, 0.125, 0.1199], ["As", 0.8858, 0.375, 0.1199], ["As", 0.6142, 0.625, 0.1199], ["As", 0.8858, 0.875, 0.1199], ["Al", 0.0009, 0.9983, 0.0803], ["In", 0.2484, 0.2493, 0.0781], ["Al", 0.0033, 0.4958, 0.0786], ["In", 0.2512, 0.7473, 0.0799], ["Al", 0.4978, 0.9997, 0.08], ["In", 0.7527, 0.2496, 0.0793], ["Al", 0.5037, 0.4966, 0.0793], ["In", 0.7509, 0.7487, 0.0789], ["As", 0.106, 0.3675, 0.0353], ["As", 0.3852, 0.1185, 0.0386], ["As", 0.1071, 0.8663, 0.0399], ["As", 0.3829, 0.6184, 0.0404], ["As", 0.6186, 0.3707, 0.0382], ["As", 0.8948, 0.1266, 0.04], ["As", 0.6069, 0.8741, 0.0395], ["As", 0.8946, 0.6248, 0.0386], ["Al", 0.0134, 0.2222, 0.9924], ["In", 0.2256, 0.0085, 0.0033], ["Al", 0.9784, 0.768, 0.9964], ["In", 0.2722, 0.4692, 0.0014], ["Al", 0.4927, 0.2521, 0.9982], ["In", 0.7645, 0.9873, 0.0063], ["Al", 0.5131, 0.7257, 0.0016], ["In", 0.742, 0.5169, 0.0014], ["O", 0.0333, 0.7756, 0.7003], ["O", 0.0769, 0.3666, 0.6119], ["Zn", 0.214, 0.2363, 0.8724], ["Zn", 0.1501, 0.2729, 0.7888], ["O", 0.2831, 0.1802, 0.7867], ["Zn", 0.6478, 0.079, 0.7812], ["O", 0.5335, 0.9567, 0.9029], ["O", 0.115, 0.7669, 0.457], ["O", 0.1378, 0.1006, 0.4232], ["Zn", 0.9155, 0.3729, 0.465], ["Zn", 0.4227, 0.1061, 0.5927], ["O", 0.0413, 0.2872, 0.4901], ["O", 0.6549, 0.1603, 0.5079], ["Zn", 0.1893, 0.3572, 0.4922], ["O", 0.1953, 0.0208, 0.494], ["Zn", 0.907, 0.8404, 0.8527], ["Zn", 0.2466, 0.6162, 0.7738], ["Zn", 0.0096, 0.9633, 0.6401], ["Zn", 0.8161, 0.2264, 0.8503], ["Zn", 0.0728, 0.6032, 0.4727], ["Zn", 0.5466, 0.9522, 0.7269], ["Zn", 0.884, 0.0403, 0.776], ["O", 0.7872, 0.656, 0.7917], ["O", 0.6503, 0.0962, 0.7207], ["Zn", 0.7868, 0.0682, 0.6925], ["O", 0.9228, 0.0922, 0.5065], ["Zn", 0.8576, 0.123, 0.612], ["Zn", 0.7448, 0.8207, 0.7849], ["Zn", 0.1885, 0.9483, 0.852], ["O", 0.5277, 0.5811, 0.6946], ["O", 0.7421, 0.7589, 0.9146], ["O", 0.2749, 0.6642, 0.7215], ["O", 0.464, 0.7613, 0.9587], ["O", 0.5309, 0.8214, 0.6932], ["Y", 0.6123, 0.2785, 0.729], ["Y", 0.5987, 0.6411, 0.9283], ["O", 0.3305, 0.862, 0.4425], ["O", 0.3026, 0.2373, 0.9135], ["O", 0.2707, 0.336, 0.4411], ["O", 0.4564, 0.0532, 0.6459], ["O", 0.8419, 0.7063, 0.6402], ["O", 0.593, 0.3556, 0.5618], ["O", 0.9194, 0.2643, 0.9583], ["Y", 0.7738, 0.072, 0.4686], ["O", 0.6048, 0.3222, 0.6686], ["Zn", 0.4033, 0.8693, 0.5539], ["O", 0.8687, 0.3632, 0.8275], ["O", 0.6378, 0.84, 0.6233], ["O", 0.5647, 0.9467, 0.4643], ["Zn", 0.7215, 0.6, 0.4556], ["O", 0.9153, 0.3368, 0.6783], ["Y", 0.6559, 0.6867, 0.6688], ["O", 0.7548, 0.1639, 0.6502], ["O", 0.5285, 0.3783, 0.481], ["O", 0.565, 0.6046, 0.6135], ["O", 0.2126, 0.8124, 0.8842], ["Zn", 0.4213, 0.2662, 0.8105], ["Zn", 0.2768, 0.0076, 0.7716], ["O", 0.214, 0.1706, 0.6767], ["Zn", 0.7757, 0.5379, 0.7525], ["O", 0.2837, 0.8821, 0.6725], ["O", 0.4995, 0.4713, 0.9127], ["Zn", 0.2122, 0.1124, 0.9325], ["O", 0.2078, 0.5252, 0.4915], ["O", 0.2812, 0.5456, 0.5849], ["Zn", 0.5153, 0.0689, 0.5034], ["O", 0.9855, 0.4954, 0.4412], ["Zn", 0.2814, 0.0273, 0.4472], ["Zn", 0.5818, 0.0629, 0.9361], ["Zn", 0.3777, 0.3729, 0.9323], ["O", 0.8123, 0.7329, 0.4432], ["Zn", 0.6246, 0.7267, 0.5802], ["Zn", 0.297, 0.6048, 0.5291], ["O", 0.1668, 0.5878, 0.4098], ["O", 0.6405, 0.5553, 0.8678], ["Zn", 0.02, 0.7322, 0.5536], ["O", 0.0184, 0.282, 0.7583], ["O", 0.7391, 0.6184, 0.5624], ["Zn", 0.3241, 0.0414, 0.6811], ["O", 0.0337, 0.7184, 0.9545], ["Zn", 0.0629, 0.8589, 0.7861], ["O", 0.8692, 0.8587, 0.9845], ["Zn", 0.8034, 0.8625, 0.6285], ["O", 0.1, 0.5806, 0.6536], ["Zn", 0.2731, 0.1373, 0.5284], ["O", 0.5322, 0.2008, 0.7806], ["Zn", 0.0102, 0.7187, 0.6488], ["O", 0.8555, 0.1073, 0.8818], ["Zn", 0.6504, 0.828, 0.5017], ["O", 0.6188, 0.6334, 0.9877], ["O", 0.7921, 0.1511, 0.7979], ["O", 0.3353, 0.4464, 0.6572], ["O", 0.4245, 0.1154, 0.4543], ["Zn", 0.8504, 0.596, 0.6024], ["Zn", 0.6403, 0.4087, 0.896], ["O", 0.4263, 0.313, 0.718], ["O", 0.2367, 0.0107, 0.5963], ["Zn", 0.9942, 0.0376, 0.8774], ["O", 0.4284, 0.5526, 0.438], ["Zn", 0.427, 0.7009, 0.7075], ["O", 0.3917, 0.0245, 0.7312], ["O", 0.6473, 0.5984, 0.4086], ["O", 0.4067, 0.0385, 0.5416], ["O", 0.9956, 0.4792, 0.9029], ["Zn", 0.0277, 0.4376, 0.6627], ["Zn", 0.1536, 0.5084, 0.9119], ["O", 0.7448, 0.8216, 0.8416], ["Zn", 0.8624, 0.3049, 0.7782], ["Y", 0.0323, 0.2107, 0.7001], ["O", 0.1246, 0.3213, 0.8407], ["O", 0.6236, 0.9206, 0.773], ["Zn", 0.1949, 0.8179, 0.7112], ["O", 0.7578, 0.3065, 0.8997], ["Zn", 0.8716, 0.3935, 0.9305], ["Zn", 0.9209, 0.3573, 0.5986], ["O", 0.7694, 0.6458, 0.7127], ["Zn", 0.1279, 0.5304, 0.6016], ["O", 0.2622, 0.4947, 0.9461], ["Y", 0.9052, 0.6548, 0.915], ["Zn", 0.988, 0.4027, 0.857], ["Zn", 0.9796, 0.2181, 0.5355], ["Zn", 0.9239, 0.6751, 0.7188], ["Zn", 0.3344, 0.4046, 0.6053], ["O", 0.5656, 0.1864, 0.9645], ["O", 0.792, 0.4432, 0.6152], ["O", 0.4888, 0.7295, 0.8829], ["O", 0.9613, 0.8821, 0.9038], ["O", 0.2317, 0.562, 0.8676], ["Zn", 0.2392, 0.8646, 0.622], ["O", 0.3141, 0.9388, 0.8185], ["Zn", 0.7663, 0.3359, 0.6568], ["O", 0.9587, 0.5578, 0.7548], ["O", 0.3266, 0.2862, 0.5144], ["O", 0.5763, 0.8525, 0.5493], ["O", 0.8194, 0.9748, 0.5884], ["Zn", 0.3622, 0.7958, 0.8147], ["Zn", 0.4773, 0.8844, 0.6449], ["Y", 0.9378, 0.8246, 0.4719], ["Zn", 0.2343, 0.4481, 0.8298], ["Y", 0.1685, 0.1849, 0.6127], ["Zn", 0.6462, 0.4843, 0.5855], ["O", 0.8544, 0.2355, 0.5708], ["O", 0.7733, 0.4735, 0.4866], ["O", 0.9996, 0.6016, 0.5805], ["O", 0.5959, 0.1165, 0.5904], ["Zn", 0.9589, 0.6384, 0.8013], ["O", 0.5805, 0.6998, 0.4779], ["O", 0.3886, 0.8019, 0.6049], ["Zn", 0.8281, 0.581, 0.5213], ["O", 0.6557, 0.1106, 0.4214], ["O", 0.2966, 0.772, 0.528], ["Zn", 0.2883, 0.3135, 0.6892], ["Zn", 0.3941, 0.1804, 0.7456], ["Zn", 0.8845, 0.9704, 0.5408], ["O", 0.7452, 0.0304, 0.95], ["Zn", 0.5034, 0.5502, 0.4854], ["Zn", 0.6806, 0.2193, 0.5584], ["Y", 0.4401, 0.5601, 0.8586], ["Zn", 0.473, 0.7995, 0.4558], ["O", 0.382, 0.6484, 0.806], ["Zn", 0.4117, 0.6384, 0.5976], ["O", 0.1206, 0.1542, 0.555], ["Zn", 0.2747, 0.5034, 0.4392], ["Zn", 0.6792, 0.3257, 0.4846], ["O", 0.9266, 0.079, 0.7251], ["Zn", 0.1117, 0.8477, 0.9271], ["O", 0.3394, 0.2497, 0.5997], ["Zn", 0.8249, 0.8955, 0.9337], ["O", 0.7442, 0.3814, 0.7511], ["O", 0.0063, 0.1225, 0.6395], ["O", 0.1441, 0.3973, 0.7014], ["Zn", 0.1355, 0.9822, 0.5558], ["O", 0.0741, 0.8363, 0.6181], ["O", 0.1236, 0.1354, 0.9773], ["O", 0.7898, 0.9061, 0.5017], ["O", 0.0289, 0.8794, 0.5348], ["Zn", 0.1403, 0.6949, 0.8533], ["O", 0.4487, 0.5449, 0.5347], ["Zn", 0.634, 0.8504, 0.8792], ["O", 0.1514, 0.0813, 0.8822], ["O", 0.1526, 0.9282, 0.7487], ["O", 0.1209, 0.7062, 0.7996], ["O", 0.9574, 0.6649, 0.5071], ["Zn", 0.0587, 0.109, 0.4754], ["O", 0.9615, 0.6752, 0.8556], ["O", 0.3921, 0.3488, 0.9851], ["O", 0.3885, 0.3882, 0.8387], ["O", 0.2403, 0.9464, 0.9479], ["Y", 0.385, 0.8503, 0.9157], ["Zn", 0.4574, 0.3756, 0.5339], ["Zn", 0.6443, 0.9646, 0.5831], ["Zn", 0.4093, 0.2805, 0.4643], ["Zn", 0.7261, 0.6479, 0.8387], ["Zn", 0.4897, 0.4375, 0.676], ["O", 0.8001, 0.2642, 0.4514], ["Zn", 0.8122, 0.1678, 0.9292], ["O", 0.9373, 0.99, 0.4394], ["O", 0.7842, 0.5295, 0.9434], ["O", 0.8992, 0.8784, 0.7672], ["Zn", 0.2299, 0.5463, 0.6858], ["O", 0.8679, 0.9379, 0.6701], ["Zn", 0.9575, 0.9145, 0.7165], ["O", 0.0275, 0.9391, 0.8317], ["Zn", 0.589, 0.1594, 0.6441], ["Zn", 0.0692, 0.4442, 0.7468], ["O", 0.2001, 0.4573, 0.7792], ["Zn", 0.2174, 0.8453, 0.4898]]}, "definitions": "The barrier for holes is the channel's valence edge less the insulator's, and that for electrons is the insulator's conduction edge less the channel's. By our own rule, the glass's valence edge passes over one filled level for every 20 anions, which in oxides usually puts it 0.2 to 0.7 eV under the highest, and with nitrogen can put it further. Its conduction edge passes over up to as many empty levels that are spread over fewer than ten atoms.", "run_times": ["r²SCAN and HSE06 on the channel's crystal in our DFT code (8 atoms): 322 s on 16 vCPUs (Intel Xeon).", "melt, quench and vibrations of the glass with PET-MAD, 6 runs (131 atoms): 2,338 to 2,551 s each on 4 vCPUs (AMD EPYC).", "r²SCAN relaxation of the glass in our DFT code, 6 runs (131 atoms): 335 to 768 s each on 16 vCPUs (Intel Xeon).", "levels of the glass in our DFT code, once with HSE06 and twice with dielectric-dependent PBE0, 6 runs (131 atoms): 613 to 1,417 s each on 16 vCPUs (AMD EPYC, Intel Xeon).", "melt and quench of the insulator on the channel with PET-MAD, 10 runs (295 atoms): 610 to 1,778 s each on 16 vCPUs (AMD EPYC, Intel Xeon).", "r²SCAN relaxation of the stack in our DFT code, 10 runs (295 atoms): 332 to 806 s each on 16 vCPUs (AMD EPYC, Intel Xeon)."]}